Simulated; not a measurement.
{"formula": "CoPt2Cu", "space_group": "R-3m", "property": "band gap", "method": {"name": "HSE06, without phonons or spin–orbit coupling", "program": "dft", "known_error": "In our tests HSE06 closed several narrow gaps, of up to 0.3 eV, and an optical one of 0.75 eV. A zero can also be false where the real crystal has a lower symmetry."}, "notes": ["The remaining notes are on the crystal's structure and ground state.", "r²SCAN puts the magnetic metals Cr, Fe and Co too low in energy beside many of their compounds, so one that has been made can seem unstable, most of all where that element is among its competing phases.", "r²SCAN can give a metal moments that are too large, or that the real one lacks, and can choose the wrong order."], "values": {"band_gap_eV": 0.0}, "structure": {"cell": {"a": 2.708, "c": 25.597}, "sites": [["Co", "3a", 0, 0, 0], ["Pt", "6c", 0, 0, 0.2509], ["Cu", "3b", 0, 0, 0.5]], "relaxed_in": "r²SCAN", "starting_structure": "a calculated one from the Alexandria database"}, "ground_state": {"method": "r²SCAN", "program": "dft", "energy_above_hull_meV_per_atom": 60, "band_gap_eV": 0.0, "band_gap_with_spin_orbit_eV": 0.0, "magnetic_order": "ferromagnetic"}, "notes_on_the_results": {"notes": ["Neither spin has a gap at the Fermi level in HSE06.", "The remaining notes are on the crystal's structure and ground state.", "The crystal lies 60 meV per atom above another structure of this formula, one from Alexandria in space group P4/mmm."]}, "run_times": {"this_property": ["HSE06 single point with band energies (4 atoms, 432 k-points, bands at 7 k-points, spin-polarised): 32 s on 16 vCPUs (AMD EPYC).", "HSE06 single point (4 atoms, 432 k-points, spin-polarised): 23 s on 16 vCPUs (AMD EPYC).", "Together these used 15 vCPU-minutes."]}}